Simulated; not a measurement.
{"series": "interstitial O beside site 64 in a stack of Al₂O₃ on GaN(0001), and in stacks of the same bonding, by the channel's share of Al", "what_changes": "the channel's share of Al", "about": "These values are gathered from the members' own records, and the series may have further members that aren't given here. A pair of members is compared in the methods that have both. The methods disagree on it if two put it in opposite orders, each by more than any stated margin, and it's otherwise too close to tell if one is within that margin. Signs are counted likewise. A percentage is null where the mean size is within the margin. Agreement between methods doesn't show that they're right.", "quantities": [{"quantity": "the formation energy of charge 0, in eV, with atoms exchanged with their elements", "methods_and_checks": [{"for": ["0%: interstitial O, 5.4 Å into the GaN from interface 2, the N face, (000-1), of GaN under Al₂O₃ (started beside N64), from the valence edge of GaN"], "about": "Plane-wave PAW DFT, with waves that fade out about a cutoff of 510 eV and end at 561, the one k-point (¼, ¼, ¼) and 0.01 eV of Gaussian smearing. The meta-GGA r²SCAN and the screened hybrid HSE06 each relaxed all the atoms, at a fixed lattice. Each cell is a periodic stack of 200 to 350 atoms or so, and a charge's images are corrected for in a model of layered dielectrics. Each charge has the lowest form that a search found near that site with the charge kept at the defect. Where a level lies outside the stack's gap, one of its charges is only metastable, and may lie several eV over a form that gives its carrier to the bands. A layer's band edges are calculated apart, in the same functional on a k-mesh, and lined up by the potential at its inner atoms. They are the bulk material's, and lack a thin layer's confinement, though a monolayer's are those of the lone sheet. A crystal's have r²SCAN's shift from spin–orbit coupling, which nothing else has, and a glass's lie in the tails of its bands. Against 10 measured levels of dangling bonds at Si and SiC under SiO₂, HSE06 was 0.58 eV off on average (28% of the gap). That failed our check, as it did no better between like cases than predicting no change. On Si its +1/0 levels were on average 0.31 eV too low (28%), and its 0/−1 levels 0.13 eV too high (12%). On SiC those of a C adatom over a second-layer C, which may not be the measured centre, were 2.01 eV too high (62%). On the hollow site, which was tried afterwards, its +1/0 level was 0.43 eV too low (13%), and its 0/−1 level 0.92 eV too high (28%). Against 46 measured levels of main-group defects in bulk crystals, placed in the middle of such stacks' channels, HSE06 gave a value for 43, and was 0.13 eV off on average (7% of the gap). That missed our marks, but beat predicting no change between like cases. Against 24 measured levels of transition metals placed likewise, HSE06 was 0.18 eV off on average (13% of the gap). That passed our check. Against 9 measured levels in insulators, which are less surely assigned, HSE06 gave a value for 7, and was 0.54 eV off on average (8% of the insulator's calculated gap), mostly too low. That missed our marks, but beat predicting no change between like cases. Against 36 measured valence offsets at insulators, HSE06 was 0.73 eV off on average (36% of their size), mostly too low. That missed our marks, but beat predicting no change between like cases. HSE06's isotropic hyperfine couplings were a median of 22% from 9 measured ones. That missed our marks, but beat predicting no change between like cases. On Al₂O₃ on GaN(0001): The disorder of so small a cell leaves a built-in field of about 0.9 V/nm in the film, in HSE06, which shifts its levels with depth. The Al₂O₃ has partly ordered, following the crystal, with its O in five planes, so it is no true glass, though its band edges are taken as the glass's."}, {"for": ["25%: interstitial O, 6.0 Å into the Al₀.₂₅Ga₀.₇₅N from interface 1, the Ga face, (0001), of Al₀.₂₅Ga₀.₇₅N under Al₂O₃ (started beside N64), from the valence edge of Al₀.₂₅Ga₀.₇₅N"], "about": "Plane-wave PAW DFT, with waves that fade out about a cutoff of 510 eV and end at 561, the one k-point (¼, ¼, ¼) and 0.01 eV of Gaussian smearing. The meta-GGA r²SCAN and the screened hybrid HSE06 each relaxed all the atoms, at a fixed lattice. Each cell is a periodic stack of 200 to 350 atoms or so, and a charge's images are corrected for in a model of layered dielectrics. Each charge has the lowest form that a search found near that site with the charge kept at the defect. Where a level lies outside the stack's gap, one of its charges is only metastable, and may lie several eV over a form that gives its carrier to the bands. A layer's band edges are calculated apart, in the same functional on a k-mesh, and lined up by the potential at its inner atoms. They are the bulk material's, and lack a thin layer's confinement, though a monolayer's are those of the lone sheet. A crystal's have r²SCAN's shift from spin–orbit coupling, which nothing else has, and a glass's lie in the tails of its bands. Against 10 measured levels of dangling bonds at Si and SiC under SiO₂, HSE06 was 0.58 eV off on average (28% of the gap). That failed our check, as it did no better between like cases than predicting no change. On Si its +1/0 levels were on average 0.31 eV too low (28%), and its 0/−1 levels 0.13 eV too high (12%). On SiC those of a C adatom over a second-layer C, which may not be the measured centre, were 2.01 eV too high (62%). On the hollow site, which was tried afterwards, its +1/0 level was 0.43 eV too low (13%), and its 0/−1 level 0.92 eV too high (28%). Against 46 measured levels of main-group defects in bulk crystals, placed in the middle of such stacks' channels, HSE06 gave a value for 43, and was 0.13 eV off on average (7% of the gap). That missed our marks, but beat predicting no change between like cases. Against 24 measured levels of transition metals placed likewise, HSE06 was 0.18 eV off on average (13% of the gap). That passed our check. Against 9 measured levels in insulators, which are less surely assigned, HSE06 gave a value for 7, and was 0.54 eV off on average (8% of the insulator's calculated gap), mostly too low. That missed our marks, but beat predicting no change between like cases. Against 36 measured valence offsets at insulators, HSE06 was 0.73 eV off on average (36% of their size), mostly too low. That missed our marks, but beat predicting no change between like cases. HSE06's isotropic hyperfine couplings were a median of 22% from 9 measured ones. That missed our marks, but beat predicting no change between like cases. On Al₂O₃ on Al₀.₂₅Ga₀.₇₅N(0001): The disorder of so small a cell leaves a built-in field of about 0.6 V/nm in the film, in HSE06, which shifts its levels with depth. The Al₂O₃ has partly ordered, following the crystal, with its O in five planes, so it is no true glass, though its band edges are taken as the glass's."}], "members": [{"member": "0%: interstitial O, 5.4 Å into the GaN from interface 2, the N face, (000-1), of GaN under Al₂O₃ (started beside N64), from the valence edge of GaN", "note": "In HSE06 these atoms have left their sites in the clean stack, by up to 2.6 Å: in charge +2 and +1, N73. The energies and levels of such a charge include that rearrangement. In HSE06's charge +2 and +1 the added atom has pushed one of the stack's own over 2 Å away. The place given is the added atom's, and the trap may lie several Å from it.", "HSE06": 1.86, "HISS": 1.75, "r²SCAN": 1.74}, {"member": "25%: interstitial O, 6.0 Å into the Al₀.₂₅Ga₀.₇₅N from interface 1, the Ga face, (0001), of Al₀.₂₅Ga₀.₇₅N under Al₂O₃ (started beside N64), from the valence edge of Al₀.₂₅Ga₀.₇₅N", "note": "In HSE06 these atoms have left their sites in the clean stack, by up to 2.7 Å: in charge +2 and +1, N68. The energies and levels of such a charge include that rearrangement. In HSE06's charge +2 and +1 the added atom has pushed one of the stack's own over 2 Å away. The place given is the added atom's, and the trap may lie several Å from it.", "HSE06": 1.39, "HISS": 1.2, "r²SCAN": 1.29}], "agreement": {"margin": 0.05, "all methods": {"on_each_member's_sign": {"agree": 2, "disagree": 0}, "on_each_pair's_order": {"agree": 1, "disagree": 0}}, "HISS against HSE06": {"on_each_member's_sign": {"agree": 2, "disagree": 0}, "on_each_pair's_order": {"agree": 1, "disagree": 0}, "mean_difference": -0.15, "mean_absolute_difference_as_percent_of_the_mean_size": 9.2, "mean_absolute_difference_in_changes_between_members_as_percent_of_their_mean_size": 17.0}, "r²SCAN against HSE06": {"on_each_member's_sign": {"agree": 2, "disagree": 0}, "on_each_pair's_order": {"agree": 1, "disagree": 0}, "mean_difference": -0.11, "mean_absolute_difference_as_percent_of_the_mean_size": 6.8, "mean_absolute_difference_in_changes_between_members_as_percent_of_their_mean_size": 4.3}}}, {"quantity": "the formation energy of charge +2, in eV, with atoms exchanged with their elements and the Fermi level at the valence edge that each member names", "methods_and_checks": [{"for": ["0%: interstitial O, 6.0 Å into the GaN from interface 2, the N face, (000-1), of GaN under Al₂O₃ (started beside N64), from the valence edge of GaN"], "about": "Plane-wave PAW DFT, with waves that fade out about a cutoff of 510 eV and end at 561, the one k-point (¼, ¼, ¼) and 0.01 eV of Gaussian smearing. The meta-GGA r²SCAN and the screened hybrid HSE06 each relaxed all the atoms, at a fixed lattice. Each cell is a periodic stack of 200 to 350 atoms or so, and a charge's images are corrected for in a model of layered dielectrics. Each charge has the lowest form that a search found near that site with the charge kept at the defect. Where a level lies outside the stack's gap, one of its charges is only metastable, and may lie several eV over a form that gives its carrier to the bands. A layer's band edges are calculated apart, in the same functional on a k-mesh, and lined up by the potential at its inner atoms. They are the bulk material's, and lack a thin layer's confinement, though a monolayer's are those of the lone sheet. A crystal's have r²SCAN's shift from spin–orbit coupling, which nothing else has, and a glass's lie in the tails of its bands. Against 10 measured levels of dangling bonds at Si and SiC under SiO₂, HSE06 was 0.58 eV off on average (28% of the gap). That failed our check, as it did no better between like cases than predicting no change. On Si its +1/0 levels were on average 0.31 eV too low (28%), and its 0/−1 levels 0.13 eV too high (12%). On SiC those of a C adatom over a second-layer C, which may not be the measured centre, were 2.01 eV too high (62%). On the hollow site, which was tried afterwards, its +1/0 level was 0.43 eV too low (13%), and its 0/−1 level 0.92 eV too high (28%). Against 46 measured levels of main-group defects in bulk crystals, placed in the middle of such stacks' channels, HSE06 gave a value for 43, and was 0.13 eV off on average (7% of the gap). That missed our marks, but beat predicting no change between like cases. Against 24 measured levels of transition metals placed likewise, HSE06 was 0.18 eV off on average (13% of the gap). That passed our check. Against 9 measured levels in insulators, which are less surely assigned, HSE06 gave a value for 7, and was 0.54 eV off on average (8% of the insulator's calculated gap), mostly too low. That missed our marks, but beat predicting no change between like cases. Against 36 measured valence offsets at insulators, HSE06 was 0.73 eV off on average (36% of their size), mostly too low. That missed our marks, but beat predicting no change between like cases. HSE06's isotropic hyperfine couplings were a median of 22% from 9 measured ones. That missed our marks, but beat predicting no change between like cases. On Al₂O₃ on GaN(0001): The disorder of so small a cell leaves a built-in field of about 0.9 V/nm in the film, in HSE06, which shifts its levels with depth. The Al₂O₃ has partly ordered, following the crystal, with its O in five planes, so it is no true glass, though its band edges are taken as the glass's."}, {"for": ["25%: interstitial O, 6.2 Å into the Al₀.₂₅Ga₀.₇₅N from interface 2, the N face, (000-1), of Al₀.₂₅Ga₀.₇₅N under Al₂O₃ (started beside N64), from the valence edge of Al₀.₂₅Ga₀.₇₅N"], "about": "Plane-wave PAW DFT, with waves that fade out about a cutoff of 510 eV and end at 561, the one k-point (¼, ¼, ¼) and 0.01 eV of Gaussian smearing. The meta-GGA r²SCAN and the screened hybrid HSE06 each relaxed all the atoms, at a fixed lattice. Each cell is a periodic stack of 200 to 350 atoms or so, and a charge's images are corrected for in a model of layered dielectrics. Each charge has the lowest form that a search found near that site with the charge kept at the defect. Where a level lies outside the stack's gap, one of its charges is only metastable, and may lie several eV over a form that gives its carrier to the bands. A layer's band edges are calculated apart, in the same functional on a k-mesh, and lined up by the potential at its inner atoms. They are the bulk material's, and lack a thin layer's confinement, though a monolayer's are those of the lone sheet. A crystal's have r²SCAN's shift from spin–orbit coupling, which nothing else has, and a glass's lie in the tails of its bands. Against 10 measured levels of dangling bonds at Si and SiC under SiO₂, HSE06 was 0.58 eV off on average (28% of the gap). That failed our check, as it did no better between like cases than predicting no change. On Si its +1/0 levels were on average 0.31 eV too low (28%), and its 0/−1 levels 0.13 eV too high (12%). On SiC those of a C adatom over a second-layer C, which may not be the measured centre, were 2.01 eV too high (62%). On the hollow site, which was tried afterwards, its +1/0 level was 0.43 eV too low (13%), and its 0/−1 level 0.92 eV too high (28%). Against 46 measured levels of main-group defects in bulk crystals, placed in the middle of such stacks' channels, HSE06 gave a value for 43, and was 0.13 eV off on average (7% of the gap). That missed our marks, but beat predicting no change between like cases. Against 24 measured levels of transition metals placed likewise, HSE06 was 0.18 eV off on average (13% of the gap). That passed our check. Against 9 measured levels in insulators, which are less surely assigned, HSE06 gave a value for 7, and was 0.54 eV off on average (8% of the insulator's calculated gap), mostly too low. That missed our marks, but beat predicting no change between like cases. Against 36 measured valence offsets at insulators, HSE06 was 0.73 eV off on average (36% of their size), mostly too low. That missed our marks, but beat predicting no change between like cases. HSE06's isotropic hyperfine couplings were a median of 22% from 9 measured ones. That missed our marks, but beat predicting no change between like cases. On Al₂O₃ on Al₀.₂₅Ga₀.₇₅N(0001): The disorder of so small a cell leaves a built-in field of about 0.6 V/nm in the film, in HSE06, which shifts its levels with depth. The Al₂O₃ has partly ordered, following the crystal, with its O in five planes, so it is no true glass, though its band edges are taken as the glass's."}], "members": [{"member": "0%: interstitial O, 6.0 Å into the GaN from interface 2, the N face, (000-1), of GaN under Al₂O₃ (started beside N64), from the valence edge of GaN", "note": "In HSE06 these atoms have left their sites in the clean stack, by up to 2.6 Å: in charge +2 and +1, N73. The energies and levels of such a charge include that rearrangement. In HSE06's charge +2 and +1 the added atom has pushed one of the stack's own over 2 Å away. The place given is the added atom's, and the trap may lie several Å from it.", "HSE06": -1.2, "HISS": -2.1, "r²SCAN": -0.29}, {"member": "25%: interstitial O, 6.2 Å into the Al₀.₂₅Ga₀.₇₅N from interface 2, the N face, (000-1), of Al₀.₂₅Ga₀.₇₅N under Al₂O₃ (started beside N64), from the valence edge of Al₀.₂₅Ga₀.₇₅N", "note": "In HSE06 these atoms have left their sites in the clean stack, by up to 2.7 Å: in charge +2 and +1, N68. The energies and levels of such a charge include that rearrangement. In HSE06's charge +2 and +1 the added atom has pushed one of the stack's own over 2 Å away. The place given is the added atom's, and the trap may lie several Å from it.", "HSE06": -1.46, "HISS": -2.42, "r²SCAN": -0.57}], "agreement": {"margin": 0.05, "all methods": {"on_each_member's_sign": {"agree": 2, "disagree": 0}, "on_each_pair's_order": {"agree": 1, "disagree": 0}}, "HISS against HSE06": {"on_each_member's_sign": {"agree": 2, "disagree": 0}, "on_each_pair's_order": {"agree": 1, "disagree": 0}, "mean_difference": -0.93, "mean_absolute_difference_as_percent_of_the_mean_size": 69.9, "mean_absolute_difference_in_changes_between_members_as_percent_of_their_mean_size": 23.1}, "r²SCAN against HSE06": {"on_each_member's_sign": {"agree": 2, "disagree": 0}, "on_each_pair's_order": {"agree": 1, "disagree": 0}, "mean_difference": 0.9, "mean_absolute_difference_as_percent_of_the_mean_size": 67.7, "mean_absolute_difference_in_changes_between_members_as_percent_of_their_mean_size": 7.7}}}, {"quantity": "the formation energy of charge +1, in eV, with atoms exchanged with their elements and the Fermi level at the valence edge that each member names", "methods_and_checks": [{"for": ["0%: interstitial O, 6.1 Å into the GaN from interface 2, the N face, (000-1), of GaN under Al₂O₃ (started beside N64), from the valence edge of GaN"], "about": "Plane-wave PAW DFT, with waves that fade out about a cutoff of 510 eV and end at 561, the one k-point (¼, ¼, ¼) and 0.01 eV of Gaussian smearing. The meta-GGA r²SCAN and the screened hybrid HSE06 each relaxed all the atoms, at a fixed lattice. Each cell is a periodic stack of 200 to 350 atoms or so, and a charge's images are corrected for in a model of layered dielectrics. Each charge has the lowest form that a search found near that site with the charge kept at the defect. Where a level lies outside the stack's gap, one of its charges is only metastable, and may lie several eV over a form that gives its carrier to the bands. A layer's band edges are calculated apart, in the same functional on a k-mesh, and lined up by the potential at its inner atoms. They are the bulk material's, and lack a thin layer's confinement, though a monolayer's are those of the lone sheet. A crystal's have r²SCAN's shift from spin–orbit coupling, which nothing else has, and a glass's lie in the tails of its bands. Against 10 measured levels of dangling bonds at Si and SiC under SiO₂, HSE06 was 0.58 eV off on average (28% of the gap). That failed our check, as it did no better between like cases than predicting no change. On Si its +1/0 levels were on average 0.31 eV too low (28%), and its 0/−1 levels 0.13 eV too high (12%). On SiC those of a C adatom over a second-layer C, which may not be the measured centre, were 2.01 eV too high (62%). On the hollow site, which was tried afterwards, its +1/0 level was 0.43 eV too low (13%), and its 0/−1 level 0.92 eV too high (28%). Against 46 measured levels of main-group defects in bulk crystals, placed in the middle of such stacks' channels, HSE06 gave a value for 43, and was 0.13 eV off on average (7% of the gap). That missed our marks, but beat predicting no change between like cases. Against 24 measured levels of transition metals placed likewise, HSE06 was 0.18 eV off on average (13% of the gap). That passed our check. Against 9 measured levels in insulators, which are less surely assigned, HSE06 gave a value for 7, and was 0.54 eV off on average (8% of the insulator's calculated gap), mostly too low. That missed our marks, but beat predicting no change between like cases. Against 36 measured valence offsets at insulators, HSE06 was 0.73 eV off on average (36% of their size), mostly too low. That missed our marks, but beat predicting no change between like cases. HSE06's isotropic hyperfine couplings were a median of 22% from 9 measured ones. That missed our marks, but beat predicting no change between like cases. On Al₂O₃ on GaN(0001): The disorder of so small a cell leaves a built-in field of about 0.9 V/nm in the film, in HSE06, which shifts its levels with depth. The Al₂O₃ has partly ordered, following the crystal, with its O in five planes, so it is no true glass, though its band edges are taken as the glass's."}, {"for": ["25%: interstitial O, 6.2 Å into the Al₀.₂₅Ga₀.₇₅N from interface 2, the N face, (000-1), of Al₀.₂₅Ga₀.₇₅N under Al₂O₃ (started beside N64), from the valence edge of Al₀.₂₅Ga₀.₇₅N"], "about": "Plane-wave PAW DFT, with waves that fade out about a cutoff of 510 eV and end at 561, the one k-point (¼, ¼, ¼) and 0.01 eV of Gaussian smearing. The meta-GGA r²SCAN and the screened hybrid HSE06 each relaxed all the atoms, at a fixed lattice. Each cell is a periodic stack of 200 to 350 atoms or so, and a charge's images are corrected for in a model of layered dielectrics. Each charge has the lowest form that a search found near that site with the charge kept at the defect. Where a level lies outside the stack's gap, one of its charges is only metastable, and may lie several eV over a form that gives its carrier to the bands. A layer's band edges are calculated apart, in the same functional on a k-mesh, and lined up by the potential at its inner atoms. They are the bulk material's, and lack a thin layer's confinement, though a monolayer's are those of the lone sheet. A crystal's have r²SCAN's shift from spin–orbit coupling, which nothing else has, and a glass's lie in the tails of its bands. Against 10 measured levels of dangling bonds at Si and SiC under SiO₂, HSE06 was 0.58 eV off on average (28% of the gap). That failed our check, as it did no better between like cases than predicting no change. On Si its +1/0 levels were on average 0.31 eV too low (28%), and its 0/−1 levels 0.13 eV too high (12%). On SiC those of a C adatom over a second-layer C, which may not be the measured centre, were 2.01 eV too high (62%). On the hollow site, which was tried afterwards, its +1/0 level was 0.43 eV too low (13%), and its 0/−1 level 0.92 eV too high (28%). Against 46 measured levels of main-group defects in bulk crystals, placed in the middle of such stacks' channels, HSE06 gave a value for 43, and was 0.13 eV off on average (7% of the gap). That missed our marks, but beat predicting no change between like cases. Against 24 measured levels of transition metals placed likewise, HSE06 was 0.18 eV off on average (13% of the gap). That passed our check. Against 9 measured levels in insulators, which are less surely assigned, HSE06 gave a value for 7, and was 0.54 eV off on average (8% of the insulator's calculated gap), mostly too low. That missed our marks, but beat predicting no change between like cases. Against 36 measured valence offsets at insulators, HSE06 was 0.73 eV off on average (36% of their size), mostly too low. That missed our marks, but beat predicting no change between like cases. HSE06's isotropic hyperfine couplings were a median of 22% from 9 measured ones. That missed our marks, but beat predicting no change between like cases. On Al₂O₃ on Al₀.₂₅Ga₀.₇₅N(0001): The disorder of so small a cell leaves a built-in field of about 0.6 V/nm in the film, in HSE06, which shifts its levels with depth. The Al₂O₃ has partly ordered, following the crystal, with its O in five planes, so it is no true glass, though its band edges are taken as the glass's."}], "members": [{"member": "0%: interstitial O, 6.1 Å into the GaN from interface 2, the N face, (000-1), of GaN under Al₂O₃ (started beside N64), from the valence edge of GaN", "note": "In HSE06 these atoms have left their sites in the clean stack, by up to 2.6 Å: in charge +2 and +1, N73. The energies and levels of such a charge include that rearrangement. In HSE06's charge +2 and +1 the added atom has pushed one of the stack's own over 2 Å away. The place given is the added atom's, and the trap may lie several Å from it.", "HSE06": 0.2, "HISS": -0.35, "r²SCAN": 0.58}, {"member": "25%: interstitial O, 6.2 Å into the Al₀.₂₅Ga₀.₇₅N from interface 2, the N face, (000-1), of Al₀.₂₅Ga₀.₇₅N under Al₂O₃ (started beside N64), from the valence edge of Al₀.₂₅Ga₀.₇₅N", "note": "In HSE06 these atoms have left their sites in the clean stack, by up to 2.7 Å: in charge +2 and +1, N68. The energies and levels of such a charge include that rearrangement. In HSE06's charge +2 and +1 the added atom has pushed one of the stack's own over 2 Å away. The place given is the added atom's, and the trap may lie several Å from it.", "HSE06": -0.08, "HISS": -0.67, "r²SCAN": 0.31}], "agreement": {"margin": 0.05, "all methods": {"on_each_member's_sign": {"agree": 0, "disagree": 2}, "on_each_pair's_order": {"agree": 1, "disagree": 0}}, "HISS against HSE06": {"on_each_member's_sign": {"agree": 1, "disagree": 1}, "on_each_pair's_order": {"agree": 1, "disagree": 0}, "mean_difference": -0.57, "mean_absolute_difference_as_percent_of_the_mean_size": 407.1, "mean_absolute_difference_in_changes_between_members_as_percent_of_their_mean_size": 14.3}, "r²SCAN against HSE06": {"on_each_member's_sign": {"agree": 1, "disagree": 1}, "on_each_pair's_order": {"agree": 1, "disagree": 0}, "mean_difference": 0.385, "mean_absolute_difference_as_percent_of_the_mean_size": 275.0, "mean_absolute_difference_in_changes_between_members_as_percent_of_their_mean_size": 3.6}}}, {"quantity": "the level +1/0, in eV over the valence edge that each member names", "methods_and_checks": [{"for": ["0%: interstitial O, in charge +1, 6.1 Å into the GaN from interface 2, the N face, (000-1), of GaN under Al₂O₃; in charge 0, 5.4 Å into the GaN from interface 2, the N face, (000-1), of GaN under Al₂O₃ (started beside N64), from the valence edge of GaN"], "about": "Plane-wave PAW DFT, with waves that fade out about a cutoff of 510 eV and end at 561, the one k-point (¼, ¼, ¼) and 0.01 eV of Gaussian smearing. The meta-GGA r²SCAN and the screened hybrid HSE06 each relaxed all the atoms, at a fixed lattice. Each cell is a periodic stack of 200 to 350 atoms or so, and a charge's images are corrected for in a model of layered dielectrics. Each charge has the lowest form that a search found near that site with the charge kept at the defect. Where a level lies outside the stack's gap, one of its charges is only metastable, and may lie several eV over a form that gives its carrier to the bands. A layer's band edges are calculated apart, in the same functional on a k-mesh, and lined up by the potential at its inner atoms. They are the bulk material's, and lack a thin layer's confinement, though a monolayer's are those of the lone sheet. A crystal's have r²SCAN's shift from spin–orbit coupling, which nothing else has, and a glass's lie in the tails of its bands. Against 10 measured levels of dangling bonds at Si and SiC under SiO₂, HSE06 was 0.58 eV off on average (28% of the gap). That failed our check, as it did no better between like cases than predicting no change. On Si its +1/0 levels were on average 0.31 eV too low (28%), and its 0/−1 levels 0.13 eV too high (12%). On SiC those of a C adatom over a second-layer C, which may not be the measured centre, were 2.01 eV too high (62%). On the hollow site, which was tried afterwards, its +1/0 level was 0.43 eV too low (13%), and its 0/−1 level 0.92 eV too high (28%). Against 46 measured levels of main-group defects in bulk crystals, placed in the middle of such stacks' channels, HSE06 gave a value for 43, and was 0.13 eV off on average (7% of the gap). That missed our marks, but beat predicting no change between like cases. Against 24 measured levels of transition metals placed likewise, HSE06 was 0.18 eV off on average (13% of the gap). That passed our check. Against 9 measured levels in insulators, which are less surely assigned, HSE06 gave a value for 7, and was 0.54 eV off on average (8% of the insulator's calculated gap), mostly too low. That missed our marks, but beat predicting no change between like cases. Against 36 measured valence offsets at insulators, HSE06 was 0.73 eV off on average (36% of their size), mostly too low. That missed our marks, but beat predicting no change between like cases. HSE06's isotropic hyperfine couplings were a median of 22% from 9 measured ones. That missed our marks, but beat predicting no change between like cases. On Al₂O₃ on GaN(0001): The disorder of so small a cell leaves a built-in field of about 0.9 V/nm in the film, in HSE06, which shifts its levels with depth. The Al₂O₃ has partly ordered, following the crystal, with its O in five planes, so it is no true glass, though its band edges are taken as the glass's."}, {"for": ["25%: interstitial O, in charge +1, 6.2 Å into the Al₀.₂₅Ga₀.₇₅N from interface 2, the N face, (000-1), of Al₀.₂₅Ga₀.₇₅N under Al₂O₃; in charge 0, 6.0 Å into the Al₀.₂₅Ga₀.₇₅N from interface 1, the Ga face, (0001), of Al₀.₂₅Ga₀.₇₅N under Al₂O₃ (started beside N64), from the valence edge of Al₀.₂₅Ga₀.₇₅N"], "about": "Plane-wave PAW DFT, with waves that fade out about a cutoff of 510 eV and end at 561, the one k-point (¼, ¼, ¼) and 0.01 eV of Gaussian smearing. The meta-GGA r²SCAN and the screened hybrid HSE06 each relaxed all the atoms, at a fixed lattice. Each cell is a periodic stack of 200 to 350 atoms or so, and a charge's images are corrected for in a model of layered dielectrics. Each charge has the lowest form that a search found near that site with the charge kept at the defect. Where a level lies outside the stack's gap, one of its charges is only metastable, and may lie several eV over a form that gives its carrier to the bands. A layer's band edges are calculated apart, in the same functional on a k-mesh, and lined up by the potential at its inner atoms. They are the bulk material's, and lack a thin layer's confinement, though a monolayer's are those of the lone sheet. A crystal's have r²SCAN's shift from spin–orbit coupling, which nothing else has, and a glass's lie in the tails of its bands. Against 10 measured levels of dangling bonds at Si and SiC under SiO₂, HSE06 was 0.58 eV off on average (28% of the gap). That failed our check, as it did no better between like cases than predicting no change. On Si its +1/0 levels were on average 0.31 eV too low (28%), and its 0/−1 levels 0.13 eV too high (12%). On SiC those of a C adatom over a second-layer C, which may not be the measured centre, were 2.01 eV too high (62%). On the hollow site, which was tried afterwards, its +1/0 level was 0.43 eV too low (13%), and its 0/−1 level 0.92 eV too high (28%). Against 46 measured levels of main-group defects in bulk crystals, placed in the middle of such stacks' channels, HSE06 gave a value for 43, and was 0.13 eV off on average (7% of the gap). That missed our marks, but beat predicting no change between like cases. Against 24 measured levels of transition metals placed likewise, HSE06 was 0.18 eV off on average (13% of the gap). That passed our check. Against 9 measured levels in insulators, which are less surely assigned, HSE06 gave a value for 7, and was 0.54 eV off on average (8% of the insulator's calculated gap), mostly too low. That missed our marks, but beat predicting no change between like cases. Against 36 measured valence offsets at insulators, HSE06 was 0.73 eV off on average (36% of their size), mostly too low. That missed our marks, but beat predicting no change between like cases. HSE06's isotropic hyperfine couplings were a median of 22% from 9 measured ones. That missed our marks, but beat predicting no change between like cases. On Al₂O₃ on Al₀.₂₅Ga₀.₇₅N(0001): The disorder of so small a cell leaves a built-in field of about 0.6 V/nm in the film, in HSE06, which shifts its levels with depth. The Al₂O₃ has partly ordered, following the crystal, with its O in five planes, so it is no true glass, though its band edges are taken as the glass's."}], "members": [{"member": "0%: interstitial O, in charge +1, 6.1 Å into the GaN from interface 2, the N face, (000-1), of GaN under Al₂O₃; in charge 0, 5.4 Å into the GaN from interface 2, the N face, (000-1), of GaN under Al₂O₃ (started beside N64), from the valence edge of GaN", "note": "In HSE06 these atoms have left their sites in the clean stack, by up to 2.6 Å: in charge +2 and +1, N73. The energies and levels of such a charge include that rearrangement. In HSE06's charge +2 and +1 the added atom has pushed one of the stack's own over 2 Å away. The place given is the added atom's, and the trap may lie several Å from it.", "HSE06": 1.66, "HISS": 2.1, "TASK": 1.29, "r²SCAN": 1.16}, {"member": "25%: interstitial O, in charge +1, 6.2 Å into the Al₀.₂₅Ga₀.₇₅N from interface 2, the N face, (000-1), of Al₀.₂₅Ga₀.₇₅N under Al₂O₃; in charge 0, 6.0 Å into the Al₀.₂₅Ga₀.₇₅N from interface 1, the Ga face, (0001), of Al₀.₂₅Ga₀.₇₅N under Al₂O₃ (started beside N64), from the valence edge of Al₀.₂₅Ga₀.₇₅N", "note": "In HSE06 these atoms have left their sites in the clean stack, by up to 2.7 Å: in charge +2 and +1, N68. The energies and levels of such a charge include that rearrangement. In HSE06's charge +2 and +1 the added atom has pushed one of the stack's own over 2 Å away. The place given is the added atom's, and the trap may lie several Å from it.", "HSE06": 1.47, "HISS": 1.86, "TASK": 1.06, "r²SCAN": 0.98}], "agreement": {"margin": 0.05, "HISS against HSE06": {"on_each_member's_sign": {"agree": 2, "disagree": 0}, "on_each_pair's_order": {"agree": 1, "disagree": 0}, "mean_difference": 0.415, "mean_absolute_difference_as_percent_of_the_mean_size": 26.5, "mean_absolute_difference_in_changes_between_members_as_percent_of_their_mean_size": 26.3}, "TASK against HSE06": {"on_each_member's_sign": {"agree": 2, "disagree": 0}, "on_each_pair's_order": {"agree": 1, "disagree": 0}, "mean_difference": -0.39, "mean_absolute_difference_as_percent_of_the_mean_size": 24.9, "mean_absolute_difference_in_changes_between_members_as_percent_of_their_mean_size": 21.1}, "r²SCAN against HSE06": {"on_each_member's_sign": {"agree": 2, "disagree": 0}, "on_each_pair's_order": {"agree": 1, "disagree": 0}, "mean_difference": -0.495, "mean_absolute_difference_as_percent_of_the_mean_size": 31.6, "mean_absolute_difference_in_changes_between_members_as_percent_of_their_mean_size": 5.3}}}, {"quantity": "the level +2/+1, in eV over the valence edge that each member names", "methods_and_checks": [{"for": ["0%: interstitial O, in charge +2, 6.0 Å into the GaN from interface 2, the N face, (000-1), of GaN under Al₂O₃; in charge +1, 6.1 Å into the GaN from interface 2, the N face, (000-1), of GaN under Al₂O₃ (started beside N64), from the valence edge of GaN"], "about": "Plane-wave PAW DFT, with waves that fade out about a cutoff of 510 eV and end at 561, the one k-point (¼, ¼, ¼) and 0.01 eV of Gaussian smearing. The meta-GGA r²SCAN and the screened hybrid HSE06 each relaxed all the atoms, at a fixed lattice. Each cell is a periodic stack of 200 to 350 atoms or so, and a charge's images are corrected for in a model of layered dielectrics. Each charge has the lowest form that a search found near that site with the charge kept at the defect. Where a level lies outside the stack's gap, one of its charges is only metastable, and may lie several eV over a form that gives its carrier to the bands. A layer's band edges are calculated apart, in the same functional on a k-mesh, and lined up by the potential at its inner atoms. They are the bulk material's, and lack a thin layer's confinement, though a monolayer's are those of the lone sheet. A crystal's have r²SCAN's shift from spin–orbit coupling, which nothing else has, and a glass's lie in the tails of its bands. Against 10 measured levels of dangling bonds at Si and SiC under SiO₂, HSE06 was 0.58 eV off on average (28% of the gap). That failed our check, as it did no better between like cases than predicting no change. On Si its +1/0 levels were on average 0.31 eV too low (28%), and its 0/−1 levels 0.13 eV too high (12%). On SiC those of a C adatom over a second-layer C, which may not be the measured centre, were 2.01 eV too high (62%). On the hollow site, which was tried afterwards, its +1/0 level was 0.43 eV too low (13%), and its 0/−1 level 0.92 eV too high (28%). Against 46 measured levels of main-group defects in bulk crystals, placed in the middle of such stacks' channels, HSE06 gave a value for 43, and was 0.13 eV off on average (7% of the gap). That missed our marks, but beat predicting no change between like cases. Against 24 measured levels of transition metals placed likewise, HSE06 was 0.18 eV off on average (13% of the gap). That passed our check. Against 9 measured levels in insulators, which are less surely assigned, HSE06 gave a value for 7, and was 0.54 eV off on average (8% of the insulator's calculated gap), mostly too low. That missed our marks, but beat predicting no change between like cases. Against 36 measured valence offsets at insulators, HSE06 was 0.73 eV off on average (36% of their size), mostly too low. That missed our marks, but beat predicting no change between like cases. HSE06's isotropic hyperfine couplings were a median of 22% from 9 measured ones. That missed our marks, but beat predicting no change between like cases. On Al₂O₃ on GaN(0001): The disorder of so small a cell leaves a built-in field of about 0.9 V/nm in the film, in HSE06, which shifts its levels with depth. The Al₂O₃ has partly ordered, following the crystal, with its O in five planes, so it is no true glass, though its band edges are taken as the glass's."}, {"for": ["25%: interstitial O, in charge +2, 6.2 Å into the Al₀.₂₅Ga₀.₇₅N from interface 2, the N face, (000-1), of Al₀.₂₅Ga₀.₇₅N under Al₂O₃; in charge +1, 6.2 Å into the Al₀.₂₅Ga₀.₇₅N from interface 2, the N face, (000-1), of Al₀.₂₅Ga₀.₇₅N under Al₂O₃ (started beside N64), from the valence edge of Al₀.₂₅Ga₀.₇₅N"], "about": "Plane-wave PAW DFT, with waves that fade out about a cutoff of 510 eV and end at 561, the one k-point (¼, ¼, ¼) and 0.01 eV of Gaussian smearing. The meta-GGA r²SCAN and the screened hybrid HSE06 each relaxed all the atoms, at a fixed lattice. Each cell is a periodic stack of 200 to 350 atoms or so, and a charge's images are corrected for in a model of layered dielectrics. Each charge has the lowest form that a search found near that site with the charge kept at the defect. Where a level lies outside the stack's gap, one of its charges is only metastable, and may lie several eV over a form that gives its carrier to the bands. A layer's band edges are calculated apart, in the same functional on a k-mesh, and lined up by the potential at its inner atoms. They are the bulk material's, and lack a thin layer's confinement, though a monolayer's are those of the lone sheet. A crystal's have r²SCAN's shift from spin–orbit coupling, which nothing else has, and a glass's lie in the tails of its bands. Against 10 measured levels of dangling bonds at Si and SiC under SiO₂, HSE06 was 0.58 eV off on average (28% of the gap). That failed our check, as it did no better between like cases than predicting no change. On Si its +1/0 levels were on average 0.31 eV too low (28%), and its 0/−1 levels 0.13 eV too high (12%). On SiC those of a C adatom over a second-layer C, which may not be the measured centre, were 2.01 eV too high (62%). On the hollow site, which was tried afterwards, its +1/0 level was 0.43 eV too low (13%), and its 0/−1 level 0.92 eV too high (28%). Against 46 measured levels of main-group defects in bulk crystals, placed in the middle of such stacks' channels, HSE06 gave a value for 43, and was 0.13 eV off on average (7% of the gap). That missed our marks, but beat predicting no change between like cases. Against 24 measured levels of transition metals placed likewise, HSE06 was 0.18 eV off on average (13% of the gap). That passed our check. Against 9 measured levels in insulators, which are less surely assigned, HSE06 gave a value for 7, and was 0.54 eV off on average (8% of the insulator's calculated gap), mostly too low. That missed our marks, but beat predicting no change between like cases. Against 36 measured valence offsets at insulators, HSE06 was 0.73 eV off on average (36% of their size), mostly too low. That missed our marks, but beat predicting no change between like cases. HSE06's isotropic hyperfine couplings were a median of 22% from 9 measured ones. That missed our marks, but beat predicting no change between like cases. On Al₂O₃ on Al₀.₂₅Ga₀.₇₅N(0001): The disorder of so small a cell leaves a built-in field of about 0.6 V/nm in the film, in HSE06, which shifts its levels with depth. The Al₂O₃ has partly ordered, following the crystal, with its O in five planes, so it is no true glass, though its band edges are taken as the glass's."}], "members": [{"member": "0%: interstitial O, in charge +2, 6.0 Å into the GaN from interface 2, the N face, (000-1), of GaN under Al₂O₃; in charge +1, 6.1 Å into the GaN from interface 2, the N face, (000-1), of GaN under Al₂O₃ (started beside N64), from the valence edge of GaN", "note": "In HSE06 these atoms have left their sites in the clean stack, by up to 2.6 Å: in charge +2 and +1, N73. The energies and levels of such a charge include that rearrangement. In HSE06's charge +2 and +1 the added atom has pushed one of the stack's own over 2 Å away. The place given is the added atom's, and the trap may lie several Å from it.", "HSE06": 1.39, "HISS": 1.75, "TASK": 1.03, "r²SCAN": 0.87}, {"member": "25%: interstitial O, in charge +2, 6.2 Å into the Al₀.₂₅Ga₀.₇₅N from interface 2, the N face, (000-1), of Al₀.₂₅Ga₀.₇₅N under Al₂O₃; in charge +1, 6.2 Å into the Al₀.₂₅Ga₀.₇₅N from interface 2, the N face, (000-1), of Al₀.₂₅Ga₀.₇₅N under Al₂O₃ (started beside N64), from the valence edge of Al₀.₂₅Ga₀.₇₅N", "note": "In HSE06 these atoms have left their sites in the clean stack, by up to 2.7 Å: in charge +2 and +1, N68. The energies and levels of such a charge include that rearrangement. In HSE06's charge +2 and +1 the added atom has pushed one of the stack's own over 2 Å away. The place given is the added atom's, and the trap may lie several Å from it.", "HSE06": 1.38, "HISS": 1.75, "TASK": 1.03, "r²SCAN": 0.88}], "agreement": {"margin": 0.05, "HISS against HSE06": {"on_each_member's_sign": {"agree": 2, "disagree": 0}, "on_each_pair's_order": {"agree": 0, "disagree": 0, "too_close_to_tell": 1}, "mean_difference": 0.365, "mean_absolute_difference_as_percent_of_the_mean_size": 26.4, "mean_absolute_difference_in_changes_between_members_as_percent_of_their_mean_size": null}, "TASK against HSE06": {"on_each_member's_sign": {"agree": 2, "disagree": 0}, "on_each_pair's_order": {"agree": 0, "disagree": 0, "too_close_to_tell": 1}, "mean_difference": -0.355, "mean_absolute_difference_as_percent_of_the_mean_size": 25.6, "mean_absolute_difference_in_changes_between_members_as_percent_of_their_mean_size": null}, "r²SCAN against HSE06": {"on_each_member's_sign": {"agree": 2, "disagree": 0}, "on_each_pair's_order": {"agree": 0, "disagree": 0, "too_close_to_tell": 1}, "mean_difference": -0.51, "mean_absolute_difference_as_percent_of_the_mean_size": 36.8, "mean_absolute_difference_in_changes_between_members_as_percent_of_their_mean_size": null}}}]}